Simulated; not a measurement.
{"property": "adsorption energy", "adsorbate": "APTES", "adsorbate_name": "(3-aminopropyl)triethoxysilane", "adsorbate_formula": "C9H23NO3Si", "surface": "amorphous SiO₂ with 4.1 OH per nm²", "series": ["Adsorption of APTES on hydroxylated amorphous oxides, changing the oxide", "Adsorption of APTES on the metals, nitrides and oxides that meet in selective deposition, changing the surface", "Adsorption of APTES on amorphous SiO₂, changing how the surface is ended"], "definition": "The energy of the slab with one adsorbate, less those of the relaxed clean slab and the free adsorbate, so that a negative one means binding. It has no zero-point, thermal or spin–orbit term.", "method": "Plane-wave PAW DFT, with a dipole correction and Gaussian smearing of 0.01 eV, extrapolated to none. r²SCAN+rVV10 relaxed the slabs at a cutoff of 570 eV with the Γ point. rev-vdW-DF2, RPBE-D3, HSE06-D3 and ωB97M-V are self-consistent single points on those structures, at 510 eV (570 for ωB97M-V). D3 is the dftd3 library's, with zero damping for RPBE and Becke–Johnson damping for HSE06. The free adsorbate is in a box, at Γ, relaxed from a conformer that the learned potential OrbMol chose. The DFT code's cutoffs are the middle of a smooth edge, and its single points have its search for lower electronic states. The slab's runs have no spin, and that with the adsorbate was tested for a magnetic state.", "slab": "The slab was cut from a glass that the learned potential PET-MAD-S 1.6 quenched from the melt, and that r²SCAN+rVV10 relaxed to zero stress. Its lower part is held, and the cut bonds there are capped with H or OH. That potential chose which silanols to condense, and annealed the top, and r²SCAN+rVV10 then chose among several forms. Its cell has 60 O, 29 Si and 12 H, and one adsorbate on one side, which is 0.69 per nm².", "search": "The learned potential PET-MAD with D3 and another learned potential proposed poses from 240 starts and 48 further moves. DFT took a few steps in 10 trials, and went on to relax 4. The search was for the whole molecule, and didn't look for its reactions, whose products may lie much lower. Starts were put in contact, so a barrier may lie between the gas and a structure here.", "known_errors": "Against 14 measured energies of small molecules on hydroxylated silica, r²SCAN+rVV10 failed our check. It missed them by 0.51 eV on average (95% of their mean), mostly binding too strongly, and changes between like cases by 0.30 eV (326%). The other methods' errors in the energies were 83% in rev-vdW-DF2, 78% in RPBE-D3, 101% in HSE06-D3 and 93% in ωB97M-V. All but one of those cases set a powder against the best site of a small patch of glass, which has deep hollows and strained Si. They leave out additions across a Si–O bond, by a rule made after the first results. On quartz, the one crystal, r²SCAN+rVV10's error was 5%. None of those adsorbates had Si. In 76 adsorptions of molecules on silicon and, less often, its oxide and nitride, mostly weak ones, the mean differences from our values corrected to CCSD(T) were 8% (0.05 eV) for r²SCAN+rVV10, 10% for rev-vdW-DF2, 12% for ωB97M-V, 15% for RPBE-D3 and 17% for HSE06-D3. In 70 random cases, two searches that were at least as thorough as this one differed by over 0.05 eV in five (by up to 1.2 eV, or about 50%), and in a sixth only one of them found a minimum with the molecule whole. So a lower structure is missed in a few per cent or more. In 25 cases, 1.3 to 2 times the area moved the energy by 0.02 eV on average (1%), and 0.19 at most. In 27 cases on nine crystalline faces, a slab half as thick again moved it by 0.01 eV on average (1%) and 0.08 at most, but on rutile TiO₂(110) the thickness moved it by up to 0.3 eV (12%). ", "notes": ["This is one patch of 1.5 nm² of one glass, whose sites differ from each other and from other patches'. It has strained small rings, and hollows about 5 Å deep.", "The energies here count from a higher, metastable form."], "adsorption_energy_eV": {"r²SCAN+rVV10": -1.84, "rev-vdW-DF2": -1.73, "RPBE-D3": -1.73, "HSE06-D3": -1.87, "ωB97M-V": -1.8}, "agreement": "The 5 functionals agree on the sign. They span 0.14 eV, or 8% of r²SCAN+rVV10's value.", "log10_of_the_desorption_rate_per_s": {"about": "Only an estimate, which takes the binding energy for the barrier. Its prefactor of 1e16 per second is assumed, and could be off by two or three powers of ten. Each 0.1 eV of error in the energy is about another, and r²SCAN+rVV10 mostly binds too strongly, so the true rate is probably higher, and may lie outside the range. A reaction may come first.", "150 °C": {"r²SCAN+rVV10": -6, "range_over_the_functionals": [-6, -5]}, "300 °C": {"r²SCAN+rVV10": 0, "range_over_the_functionals": [0, 1]}}, "in_r²SCAN+rVV10": {"geometry": {"about": "A bond here is a distance within 0.4 Å of the sum of two covalent radii, or 0.3 Å with H.", "binding": "No atom of it is within bonding distance of the surface. It accepts 2 hydrogen bonds.", "hydrogen_bonds_ang": [{"surface O–H···N": 1.51}, {"surface O–H···O": 1.64}], "height_of_its_lowest_C_over_the_outermost_O_ang": -0.63, "its_most_changed_bonds_free_and_adsorbed_ang": {"Si–O": [[1.641, 1.665], [1.631, 1.623], [1.633, 1.628]], "C–O": [[1.424, 1.438], [1.427, 1.439], [1.428, 1.432]]}, "largest_move_in_the_slab_but_for_H_ang": {"O": 1.9}, "shortest_distance_to_its_periodic_images_ang": 5.3}, "parts_of_the_energy_eV": {"straining_the_slab": 0.42, "straining_the_adsorbate": 0.13, "between_its_periodic_images_without_the_slab": -0.01, "joining_the_two_in_those_shapes": -2.38}, "rVV10's_term_within_the_whole_eV": -0.66, "bader_charges_e": {"net_on_the_adsorbate's_atoms": 0.17, "at_its_closest_bonds_before_and_after": {"adsorbate N (which had bonds to 1 C and 2 H)": [-1.04, -1.1], "surface H (which had bonds to 1 O)": [0.65, 0.63], "adsorbate O (which had bonds to 1 C and 1 Si)": [-1.42, -1.4]}}, "dipole_of_the_free_adsorbate_debye": 0.58, "shift_of_the_vacuum_level_on_adsorption_eV": -0.94, "other_relaxed_structures": [{"binding": "No atom of it is within bonding distance of the surface. It accepts 2 hydrogen bonds.", "energy_from_the_same_zero_eV": -1.75}, {"binding": "No atom of it is within bonding distance of the surface. It accepts 1 hydrogen bond.", "energy_from_the_same_zero_eV": -1.64}, {"binding": "No atom of it is within bonding distance of the surface. It donates 1 hydrogen bond and accepts 2 hydrogen bonds.", "energy_from_the_same_zero_eV": -1.62}], "structure": {"about": "In Å, from the slab's nearest atom, with z along the outward normal.", "cell_ang": [[12.048, 0.0, 0.0], [-0.184, 12.041, 0.0], [0.0, 0.0, 35.0]], "adsorbate": ["N -1.08 1.02 0.23", "C -1.08 1.07 1.70", "C -2.30 1.71 2.35", "C -3.64 1.05 1.96", "Si -3.72 -0.80 1.93", "O -3.26 -1.29 0.46", "C -2.89 -2.60 0.00", "C -4.06 -3.56 -0.02", "O -2.86 -1.39 3.18", "C -2.79 -2.76 3.59", "C -1.35 -3.21 3.68", "O -5.30 -1.32 2.09", "C -6.04 -1.14 3.31", "C -6.97 -2.31 3.51", "H -0.92 1.95 -0.17", "H -1.95 0.65 -0.13", "H -0.99 0.03 2.05", "H -0.18 1.59 2.01", "H -2.17 1.64 3.43", "H -2.34 2.77 2.10", "H -3.91 1.36 0.95", "H -4.44 1.44 2.59", "H -2.50 -2.46 -1.01", "H -2.08 -2.98 0.62", "H -4.88 -3.16 -0.63", "H -4.45 -3.74 0.98", "H -3.75 -4.51 -0.44", "H -3.35 -3.40 2.90", "H -3.28 -2.84 4.57", "H -0.80 -2.57 4.37", "H -0.87 -3.17 2.70", "H -1.30 -4.24 4.04", "H -5.33 -1.06 4.15", "H -6.59 -0.20 3.25", "H -7.68 -2.37 2.68", "H -7.55 -2.19 4.43", "H -6.41 -3.25 3.57"], "nearest_atoms_of_the_slab": ["H 0.00 0.00 0.00", "H -6.35 -1.18 0.85", "O -4.38 3.21 -0.67", "O 0.43 4.05 -0.64", "O 0.57 -3.38 0.60", "O 0.75 -0.75 0.02", "O -7.11 -1.11 0.22", "O -4.94 -1.70 -2.90", "H 0.60 -2.41 0.47", "Si -5.52 2.19 -1.19", "O -2.11 4.48 -0.59", "O -6.55 1.49 -0.14", "O -3.72 -6.71 -2.29", "O -4.70 0.91 -1.83", "O -0.23 1.65 -3.01", "O -4.69 -4.36 -3.33", "H -7.59 -4.73 0.85", "H 1.25 3.98 -1.15", "O -2.62 2.97 -2.64", "O -0.43 -5.47 -0.59", "O 0.42 -3.49 -2.07", "Si -0.72 5.07 -1.15", "Si -5.35 -2.96 -3.88", "H -8.53 -2.16 -0.52", "Si 0.72 -4.33 -0.68", "Si -3.28 4.01 -1.58", "Si -4.65 -5.99 -3.41", "Si -1.65 2.11 -3.62"]}}, "orbital_levels_from_the_vacuum_eV": {"about": "A thin slab's edges differ from a thick crystal's, and may be those of either face. An empty level within 1.2 eV of the vacuum is left out.", "r²SCAN+rVV10": {"clean_slab_over_the_whole_zone": {"highest_filled": -8.15, "lowest_empty": -1.94}, "free_adsorbate": {"highest_filled": -5.63}, "with_the_adsorbate_on_the_mesh": {"highest_filled": -6.3, "shares_of_those_on_the_adsorbate": [0.72]}}, "HSE06": {"clean_slab_over_the_whole_zone": {"highest_filled": -9.09, "lowest_empty": -1.75}, "free_adsorbate": {"highest_filled": -6.43}, "with_the_adsorbate_on_the_mesh": {"highest_filled": -7.03, "shares_of_those_on_the_adsorbate": [0.74]}}}, "runs_below": "They are those on the slab with its adsorbate, and any that ran out of memory. The references' had like inputs, and are left out with their warnings. The first steps were stopped after six on purpose, which the DFT code can call a failure.", "run_times": ["relaxations with a learned potential, and not DFT (138 atoms): 65 s on one shared H100.", "search for poses with the learned potential PET-MAD-S 1.6.0 and D3 (138 atoms): 1,933 s on 16 vCPUs (AMD EPYC).", "r²SCAN+rVV10 first steps from several poses in the DFT code, 3 runs (138 atoms): 233 to 486 s each on 8 vCPUs (AMD EPYC).", "r²SCAN+rVV10 relaxation, 4 runs (138 atoms): 281 to 658 s each on 8 vCPUs (AMD EPYC).", "run in the DFT code that needed more memory, 4 runs: 96 to 131 s each on 8 vCPUs (AMD EPYC).", "r²SCAN+rVV10 single point, 4 runs (138 atoms): 82 to 135 s each on 16 vCPUs (AMD EPYC).", "rev-vdW-DF2 and RPBE single points (138 atoms): 87 s on 8 vCPUs (AMD EPYC).", "HSE06 single point (138 atoms): 15 s on one H200.", "ωB97M-V single point (138 atoms): 23 s on one H100."]}